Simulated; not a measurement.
{"case": "Tl in place of Ge or Si at the interface of Si on Si₀.₇₅Ge₀.₂₅(001)", "method": "The results below are calculated by density functional theory, and not measured. Each follows the name of its functional. The learned potential PET-MAD relaxed 184 starting structures. From its lowest and displacements of the best, r²SCAN in our DFT code (PAW, 500 eV, Gaussian smearing of 0.1 eV) relaxed 23 to 0.02 eV/Å on a shifted 3×3 k-mesh, and gave the listed sites' values on 7×7. The cell keeps the clean superlattice's size. HSE06, also in our DFT code, ran on the whole cell at r²SCAN's structures. Its value is its difference from r²SCAN on 3×3, added to r²SCAN's. Taking that on 2×2 instead moves the energies and shifts that are given by up to 0.01 eV. Band edges are the bulk crystal's in the same functional, placed in the cell by the potential at its atoms. For the lower density, only each region's lowest site, and any undistorted rival of a distorted one, were relaxed again by r²SCAN in a wider cell, with spin where they had it and values on 4×4. The meshes leave a change of under about 0.03 eV between the densities unresolved. A site has spin only where a moment is given. Nothing has spin–orbit coupling.", "check_against_measurements": "Eight partition energies, of B, P and As between Si or Ge and SiGe and of Be and Zn at junctions on GaAs and InP, were compared with values worked out from measured concentrations, after scaling to the measured alloy where that differed. r²SCAN had the preferred side right in all eight and missed them by 0.05 eV (root mean square), and HSE06 by 0.07 eV, against 0.12 eV for guessing no preference. Arsenic was tested only against Ge, and the values on Si are means over two ordered alloys, of which that with 25% Ge gave P no preference. No measurement tested the segregation energies to the interface itself, the shifts, the offsets, any interstitial, any other dopant or host, or any other sort of junction.", "numerical_checks": "In 13 cases at such junctions, r²SCAN single points in VASP came within 0.02 eV of our DFT code's for one segregation energy each and any shift, and a finer k-mesh moved those by up to 0.02 eV. A longer search found no lower site for that energy. In eight more, with Li, Na, Cu, Br, Tl, Pb, Sc and Cd, r²SCAN in VASP came within 0.03 eV.", "limits": "This is one ordered interface at 0 K, with one dopant atom in each cell. It has no steps, dislocations, vacancies, clusters or second phases, which can dominate a real sample, and nothing tests whether so much of the dopant would dissolve.", "interface": "Calculated figures here are r²SCAN's, unless another method is named. The cell is a coherent (001) superlattice of 27 Å of Si₀.₇₅Ge₀.₂₅ and 27 Å of Si, in the diamond structure, at r²SCAN's lattice constant of Si₀.₇₅Ge₀.₂₅ (a = 5.495 Å). The Si is stretched by 0.9% in the plane. The Si₀.₇₅Ge₀.₂₅ is an ordered stand-in for the random alloy, in which every atom has one Ge and three Si neighbours. Its planes come in pairs, alternately of pure Si and half Ge, and it ends at both faces in one plane of pure Si. The atoms and the period were relaxed in r²SCAN from the ideal lattice's sites. No intermixed or stepped interface was tried, and there are no dislocations.", "definitions": "The segregation energy is that of the cell with Tl on the lowest site found at the interface, less that with it on the lowest found in one side's interior, both in place of Ge or Si. It is negative where the dopant prefers the interface, which reaches from about 3.7 Å under the boundary to 2.7 Å over it. The boundary is the height at which Si₀.₇₅Ge₀.₂₅, below, meets Si. The energies in sites count from that lowest site at the interface. Every cell is neutral and has one dopant, so in an interior too the dopants form a sheet. Its carriers can pass to the other side, 1 to 2 nm away, so that reference isn't a bulk crystal's at a set Fermi level. The shift is the rise that the dopant gives to the bands of Si against those of Si₀.₇₅Ge₀.₂₅, from the electrostatic potential at each side's deep atoms, followed along its slope to the boundary. Only one of the cell's two interfaces is doped. An offset is the edge of Si less that of Si₀.₇₅Ge₀.₂₅. Tl was also tried as an interstitial, with DFT only where the potential put that near the lowest. Sites that replace different atoms are compared at the chemical potentials that the crystals Si₃Ge and Si set.", "warnings": ["The alloy is one ordered arrangement. In r²SCAN two such alloys on Si departed from a steady trend with Ge by about 0.1 eV in the conduction offset and 0.06 eV in donors' energies, so smaller values needn't have a random alloy's sign."], "dopant_density_in_1e14_per_cm2": 1.66, "segregation_energy_eV": {"from the interior of Si₀.₇₅Ge₀.₂₅": {"r2SCAN": -0.03, "HSE06": -0.03}, "from the interior of Si": {"r2SCAN": -0.13, "HSE06": -0.19}}, "band_offset_shift_eV": {"r2SCAN": null, "HSE06": null}, "lowest_site_at_the_interface": {"relaxed_in": "r2SCAN", "place": "the third atomic layer of Si₀.₇₅Ge₀.₂₅", "sort": "in place of Si", "height_over_the_boundary_A": -3.5, "neighbours": "3 Si at 2.53 to 2.57 Å and 1 Ge at 2.64 Å", "replaces_atom": 71}, "partition_energy_eV": {"inside Si less inside Si₀.₇₅Ge₀.₂₅": {"r2SCAN": 0.1, "HSE06": 0.16}}, "band_offsets_eV": {"r2SCAN": {"clean": {"valence": -0.06, "conduction": -0.06}}, "HSE06": {"clean": {"valence": -0.09, "conduction": -0.06}}}, "at_a_lower_density_in_r2SCAN": {"dopant_density_in_1e14_per_cm2": 0.83, "segregation_energy_eV": {"from the interior of Si₀.₇₅Ge₀.₂₅": 0.02, "from the interior of Si": -0.09}, "band_offset_shift_eV": null, "neighbours_at_the_interface": "3 Si at 2.54 to 2.55 Å and 1 Ge at 2.61 Å"}, "sites": [{"relaxed_in": "r2SCAN", "place": "the interior of Si₀.₇₅Ge₀.₂₅", "sort": "in place of Si", "height_over_the_boundary_A": -15.9, "neighbours": "3 Si at 2.52 to 2.56 Å and 1 Ge at 2.64 Å", "replaces_atom": 33, "counts_as_the_interface": false, "energy_eV": {"r2SCAN": 0.03, "HSE06": 0.03}}, {"relaxed_in": "r2SCAN", "place": "the interior of Si₀.₇₅Ge₀.₂₅", "sort": "in place of Ge", "height_over_the_boundary_A": -14.5, "neighbours": "3 Si at 2.53 to 2.56 Å and 1 Ge at 2.65 Å", "replaces_atom": 37, "counts_as_the_interface": false, "energy_eV": {"r2SCAN": 0.05}}, {"relaxed_in": "r2SCAN", "place": "the sixth atomic layer of Si₀.₇₅Ge₀.₂₅", "sort": "in place of Si", "height_over_the_boundary_A": -7.5, "neighbours": "3 Si at 2.53 to 2.57 Å and 1 Ge at 2.65 Å", "replaces_atom": 59, "counts_as_the_interface": false, "energy_eV": {"r2SCAN": -0.03}}, {"relaxed_in": "r2SCAN", "place": "the third atomic layer of Si₀.₇₅Ge₀.₂₅", "sort": "in place of Si", "height_over_the_boundary_A": -3.5, "neighbours": "3 Si at 2.53 to 2.57 Å and 1 Ge at 2.64 Å", "replaces_atom": 71, "counts_as_the_interface": true, "energy_eV": {"r2SCAN": 0.0, "HSE06": 0.0}, "band_offset_shift_eV": {"r2SCAN": null, "HSE06": null}}, {"relaxed_in": "r2SCAN", "place": "the second atomic layer of Si₀.₇₅Ge₀.₂₅", "sort": "in place of Si", "height_over_the_boundary_A": -2.0, "neighbours": "3 Si at 2.52 to 2.57 Å and 1 Ge at 2.64 Å", "replaces_atom": 75, "counts_as_the_interface": true, "energy_eV": {"r2SCAN": 0.02, "HSE06": 0.01}, "band_offset_shift_eV": {"r2SCAN": null, "HSE06": null}}, {"relaxed_in": "r2SCAN", "place": "the second atomic layer of Si₀.₇₅Ge₀.₂₅", "sort": "in place of Ge", "height_over_the_boundary_A": -2.0, "neighbours": "3 Si at 2.52 to 2.57 Å and 1 Ge at 2.66 Å", "replaces_atom": 73, "counts_as_the_interface": true, "energy_eV": {"r2SCAN": 0.06}, "band_offset_shift_eV": {"r2SCAN": null}}, {"relaxed_in": "r2SCAN", "place": "the first atomic layer of Si₀.₇₅Ge₀.₂₅", "sort": "in place of Si", "height_over_the_boundary_A": -0.6, "neighbours": "3 Si at 2.52 to 2.57 Å and 1 Ge at 2.65 Å", "replaces_atom": 77, "counts_as_the_interface": true, "energy_eV": {"r2SCAN": 0.06}, "band_offset_shift_eV": {"r2SCAN": null}}, {"relaxed_in": "r2SCAN", "place": "the interior of Si", "sort": "in place of Si", "height_over_the_boundary_A": 12.8, "neighbours": "4 Si at 2.55 to 2.56 Å", "replaces_atom": 117, "counts_as_the_interface": false, "energy_eV": {"r2SCAN": 0.13, "HSE06": 0.19}}], "change_in_an_electrons_potential_energy": {"about": "In r²SCAN, with the dopant on that lowest site: the median over the other atoms in slices of 4 Å, against the deep atoms of Si₀.₇₅Ge₀.₂₅.", "height_over_the_boundary_A": [-25, -22, -19, -14, -10, -6, -2, 2, 6, 10, 14, 18, 22, 26], "eV": [0.0, 0.0, -0.01, -0.01, 0.0, 0.01, 0.0, -0.02, 0.01, 0.0, 0.0, 0.0, 0.0, 0.0]}, "why_null": ["For r²SCAN's shift, HSE06's shift, the lower density's shift and a shift in sites: the doped cell has a partly filled band or bent bands, so that the shift depends on where it's read."], "structures": {"about": "Cartesian positions in Å, both relaxed in r²SCAN. The doped one has the lowest site at the interface, and began from PET-MAD's relaxed structure. Atoms count from 1.", "cell": [[7.7711, 0.0, 0.0], [0.0, 7.7711, 0.0], [0.0, 0.0, 54.504]], "boundary_z": 27.49, "clean": ["Si 3.889 1.916 0.688", "Si 0.004 5.802 0.689", "Si 3.889 5.855 0.688", "Si 0.003 1.969 0.688", "Ge -0.028 0.000 2.053", "Ge 3.858 3.886 2.053", "Si 3.914 0.000 2.068", "Si 0.029 3.886 2.067", "Ge 1.962 0.000 3.456", "Ge 5.848 3.885 3.457", "Si 5.813 0.000 3.469", "Si 1.928 3.885 3.469", "Si 1.944 1.959 4.836", "Si 5.830 5.844 4.836", "Si 1.944 5.811 4.836", "Si 5.830 1.926 4.836", "Si 3.887 1.922 6.182", "Si 0.001 5.807 6.182", "Si 3.887 5.848 6.182", "Si 0.001 1.963 6.182", "Ge -0.022 -0.001 7.554", "Ge 3.863 3.885 7.553", "Si 3.906 0.000 7.556", "Si 0.021 3.885 7.557", "Ge 1.964 0.000 8.957", "Ge 5.849 3.885 8.956", "Si 5.809 -0.001 8.958", "Si 1.924 3.885 8.958", "Si 1.942 1.961 10.330", "Si 5.828 5.847 10.330", "Si 1.942 5.809 10.330", "Si 5.828 1.923 10.330", "Si 3.885 1.923 11.676", "Si -0.001 5.808 11.676", "Si 3.885 5.848 11.676", "Si -0.001 1.962 11.676", "Ge -0.023 -0.001 13.049", "Ge 3.862 3.885 13.049", "Si 3.903 0.000 13.050", "Si 0.018 3.885 13.050", "Ge 1.962 0.001 14.452", "Ge 5.848 3.886 14.452", "Si 5.807 0.000 14.451", "Si 1.921 3.886 14.451", "Si 1.941 1.963 15.825", "Si 5.825 5.848 15.825", "Si 1.940 5.809 15.825", "Si 5.826 1.924 15.824", "Si 3.883 1.924 17.171", "Si -0.003 5.810 17.170", "Si 3.883 5.848 17.171", "Si -0.003 1.963 17.170", "Ge -0.023 0.000 18.544", "Ge 3.862 3.886 18.544", "Si 3.902 0.001 18.543", "Si 0.016 3.886 18.543", "Ge 1.963 0.001 19.948", "Ge 5.847 3.886 19.947", "Si 5.805 0.001 19.944", "Si 1.919 3.886 19.944", "Si 1.940 1.965 21.319", "Si 5.826 5.849 21.319", "Si 1.940 5.808 21.319", "Si 5.825 1.923 21.319", "Si 3.882 1.927 22.665", "Si -0.003 5.813 22.665", "Si 3.882 5.846 22.665", "Si -0.003 1.960 22.665", "Ge -0.020 0.001 24.044", "Ge 3.865 3.887 24.044", "Si 3.900 0.001 24.032", "Si 0.014 3.886 24.032", "Ge 1.969 0.000 25.447", "Ge 5.855 3.885 25.448", "Si 5.799 0.000 25.433", "Si 1.913 3.886 25.433", "Si 1.939 1.969 26.813", "Si 5.825 5.856 26.812", "Si 1.939 5.802 26.813", "Si 5.825 1.916 26.813", "Si 3.882 1.950 28.161", "Si -0.003 5.835 28.162", "Si 3.882 5.821 28.161", "Si -0.003 1.936 28.161", "Si 0.005 0.000 29.520", "Si 3.891 3.885 29.520", "Si 3.876 0.000 29.507", "Si -0.009 3.886 29.508", "Si 1.943 0.000 30.871", "Si 5.829 3.885 30.871", "Si 5.824 0.000 30.859", "Si 1.938 3.885 30.859", "Si 1.941 1.946 32.217", "Si 5.827 5.831 32.217", "Si 1.941 5.825 32.217", "Si 5.827 1.940 32.217", "Si 3.884 1.944 33.569", "Si -0.001 5.829 33.568", "Si 3.884 5.827 33.568", "Si -0.002 1.942 33.569", "Si 0.000 0.000 34.921", "Si 3.885 3.886 34.921", "Si 3.883 0.000 34.919", "Si -0.002 3.886 34.919", "Si 1.942 0.000 36.273", "Si 5.828 3.885 36.273", "Si 5.827 0.000 36.271", "Si 1.941 3.885 36.271", "Si 1.942 1.943 37.624", "Si 5.827 5.829 37.623", "Si 1.942 5.828 37.623", "Si 5.827 1.942 37.623", "Si 3.885 1.943 38.975", "Si -0.001 5.828 38.975", "Si 3.885 5.828 38.975", "Si -0.001 1.943 38.975", "Si 0.000 0.000 40.326", "Si 3.885 3.885 40.327", "Si 3.885 0.000 40.327", "Si -0.001 3.886 40.327", "Si 1.942 0.000 41.678", "Si 5.828 3.886 41.678", "Si 5.828 0.000 41.678", "Si 1.943 3.886 41.678", "Si 1.943 1.943 43.030", "Si 5.828 5.828 43.030", "Si 1.943 5.829 43.030", "Si 5.828 1.943 43.030", "Si 3.886 1.943 44.381", "Si 0.000 5.828 44.381", "Si 3.886 5.829 44.381", "Si 0.000 1.943 44.382", "Si 0.000 0.000 45.732", "Si 3.886 3.886 45.732", "Si 3.886 0.000 45.734", "Si 0.001 3.886 45.734", "Si 1.942 0.001 47.084", "Si 5.828 3.886 47.084", "Si 5.830 0.001 47.085", "Si 1.945 3.886 47.086", "Si 1.944 1.942 48.437", "Si 5.829 5.828 48.436", "Si 1.944 5.830 48.436", "Si 5.829 1.944 48.436", "Si 3.887 1.941 49.788", "Si 0.001 5.826 49.788", "Si 3.887 5.831 49.788", "Si 0.001 1.946 49.788", "Si -0.001 0.001 51.133", "Si 3.885 3.886 51.133", "Si 3.890 0.000 51.146", "Si 0.004 3.886 51.146", "Si 1.938 0.000 52.485", "Si 5.823 3.886 52.485", "Si 5.837 0.000 52.498", "Si 1.952 3.886 52.497", "Si 1.946 1.936 53.843", "Si 5.832 5.821 53.844", "Si 1.946 5.836 53.843", "Si 5.831 1.950 53.844"], "doped": ["Si 3.881 1.933 0.723", "Si -0.005 5.818 0.723", "Si 3.881 5.871 0.723", "Si -0.005 1.986 0.723", "Ge -0.036 0.016 2.084", "Ge 3.849 3.902 2.084", "Si 3.905 0.016 2.098", "Si 0.020 3.902 2.099", "Ge 1.953 0.016 3.483", "Ge 5.838 3.902 3.484", "Si 5.804 0.016 3.495", "Si 1.919 3.902 3.496", "Si 1.935 1.975 4.858", "Si 5.819 5.862 4.858", "Si 1.935 5.829 4.858", "Si 5.819 1.942 4.858", "Si 3.877 1.938 6.202", "Si -0.009 5.825 6.200", "Si 3.877 5.866 6.202", "Si -0.009 1.979 6.200", "Ge -0.033 0.016 7.569", "Ge 3.853 3.902 7.568", "Si 3.896 0.016 7.573", "Si 0.010 3.902 7.568", "Ge 1.952 0.016 8.969", "Ge 5.840 3.902 8.965", "Si 5.799 0.016 8.970", "Si 1.911 3.902 8.966", "Si 1.929 1.980 10.337", "Si 5.818 5.862 10.337", "Si 1.929 5.824 10.337", "Si 5.818 1.942 10.337", "Si 3.873 1.944 11.675", "Si -0.012 5.824 11.683", "Si 3.873 5.860 11.675", "Si -0.012 1.980 11.683", "Ge -0.034 0.016 13.050", "Ge 3.850 3.902 13.051", "Si 3.892 0.016 13.033", "Si 0.006 3.902 13.057", "Ge 1.960 0.016 14.437", "Ge 5.834 3.902 14.455", "Si 5.786 0.016 14.436", "Si 1.911 3.902 14.454", "Si 1.935 1.969 15.814", "Si 5.804 5.873 15.813", "Si 1.935 5.834 15.814", "Si 5.804 1.930 15.813", "Si 3.870 1.937 17.172", "Si -0.017 5.848 17.138", "Si 3.870 5.867 17.172", "Si -0.017 1.955 17.138", "Ge -0.038 0.016 18.548", "Ge 3.851 3.902 18.544", "Si 3.888 0.016 18.553", "Si 0.004 3.902 18.451", "Ge 1.947 0.016 19.960", "Ge 5.884 3.902 19.885", "Si 5.791 0.016 19.958", "Si 1.858 3.902 19.879", "Si 1.898 2.016 21.290", "Si 5.827 5.829 21.295", "Si 1.897 5.788 21.290", "Si 5.827 1.975 21.295", "Si 3.859 2.080 22.563", "Si -0.020 5.817 22.691", "Si 3.859 5.723 22.563", "Si -0.020 1.986 22.691", "Ge -0.025 0.016 24.076", "Ge 3.851 3.902 24.077", "Tl 3.931 0.016 24.020", "Si 0.003 3.902 24.077", "Ge 1.850 0.016 25.645", "Ge 5.844 3.902 25.497", "Si 5.922 0.016 25.650", "Si 1.903 3.902 25.485", "Si 1.910 2.016 26.924", "Si 5.858 5.836 26.931", "Si 1.910 5.787 26.924", "Si 5.858 1.967 26.931", "Si 3.882 1.969 28.246", "Si -0.001 5.807 28.311", "Si 3.882 5.834 28.246", "Si -0.001 1.996 28.311", "Si 0.004 0.016 29.613", "Si 3.890 3.901 29.614", "Si 3.875 0.016 29.590", "Si -0.004 3.901 29.685", "Si 1.946 0.016 30.963", "Si 5.811 3.901 30.994", "Si 5.820 0.016 30.950", "Si 1.958 3.901 30.986", "Si 1.949 1.953 32.321", "Si 5.818 5.854 32.319", "Si 1.949 5.850 32.321", "Si 5.818 1.949 32.319", "Si 3.884 1.951 33.675", "Si -0.003 5.848 33.660", "Si 3.884 5.852 33.675", "Si -0.003 1.955 33.660", "Si -0.002 0.016 35.013", "Si 3.884 3.901 35.013", "Si 3.883 0.016 35.027", "Si -0.004 3.901 35.006", "Si 1.937 0.016 36.366", "Si 5.827 3.901 36.360", "Si 5.829 0.016 36.366", "Si 1.938 3.901 36.358", "Si 1.938 1.961 37.710", "Si 5.827 5.843 37.710", "Si 1.938 5.842 37.710", "Si 5.827 1.960 37.710", "Si 3.882 1.960 39.056", "Si -0.003 5.843 39.059", "Si 3.882 5.843 39.056", "Si -0.003 1.960 39.059", "Si -0.003 0.016 40.405", "Si 3.882 3.901 40.405", "Si 3.882 0.016 40.403", "Si -0.003 3.901 40.408", "Si 1.939 0.016 41.752", "Si 5.824 3.902 41.753", "Si 5.824 0.016 41.752", "Si 1.940 3.902 41.754", "Si 1.939 1.958 43.101", "Si 5.824 5.845 43.100", "Si 1.939 5.845 43.101", "Si 5.824 1.958 43.100", "Si 3.882 1.958 44.449", "Si -0.004 5.844 44.448", "Si 3.882 5.845 44.449", "Si -0.004 1.959 44.448", "Si -0.005 0.016 45.795", "Si 3.881 3.902 45.795", "Si 3.882 0.016 45.797", "Si -0.004 3.902 45.796", "Si 1.937 0.016 47.143", "Si 5.823 3.902 47.142", "Si 5.825 0.016 47.145", "Si 1.939 3.902 47.144", "Si 1.938 1.958 48.491", "Si 5.824 5.843 48.491", "Si 1.938 5.845 48.491", "Si 5.824 1.960 48.491", "Si 3.881 1.956 49.839", "Si -0.005 5.842 49.839", "Si 3.881 5.847 49.839", "Si -0.005 1.962 49.839", "Si -0.008 0.016 51.180", "Si 3.878 3.902 51.180", "Si 3.883 0.016 51.193", "Si -0.002 3.902 51.193", "Si 1.930 0.016 52.528", "Si 5.816 3.902 52.528", "Si 5.830 0.016 52.540", "Si 1.945 3.902 52.540", "Si 1.938 1.952 53.882", "Si 5.823 5.837 53.882", "Si 1.938 5.852 53.882", "Si 5.823 1.966 53.882"]}, "run_times": ["r²SCAN relaxation in our DFT code, 35 runs (160 to 320 atoms): 93 to 306 s each on 16 vCPUs (AMD EPYC, Intel Xeon).", "search of the dopant's sites with the learned potential PET-MAD (160 atoms): 388 s on 16 vCPUs (AMD EPYC).", "r²SCAN single point in our DFT code, 29 runs (2 to 160 atoms): 8 to 449 s each on 16 vCPUs (AMD EPYC, Intel Xeon).", "run in our DFT code that needed a larger machine, 7 runs (160 atoms): 414 to 487 s each on 32 vCPUs (AMD EPYC).", "r²SCAN single point in our DFT code, 7 runs (160 atoms): 322 to 435 s each on 60 vCPUs (Intel Xeon).", "HSE06 single point in our DFT code, 5 runs (160 atoms): 128 to 170 s each on 32 vCPUs (AMD EPYC).", "HSE06 single point in our DFT code, 5 runs (160 atoms): 118 to 139 s each on 16 vCPUs (AMD EPYC).", "r²SCAN single point in our DFT code, 4 runs (320 atoms): 146 to 288 s each on 32 vCPUs (AMD EPYC).", "r²SCAN band edges of a bulk crystal in our DFT code, 4 runs (2 to 8 atoms): 5 to 10 s each on 16 vCPUs (AMD EPYC).", "HSE06 band edges of a bulk crystal in our DFT code, 2 runs (2 to 8 atoms): 11 to 12 s each on 16 vCPUs (AMD EPYC)."]}